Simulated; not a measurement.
{"formula": "CrP4", "space_group": "C2/c", "property": "sound speeds, the Debye temperature, and rough estimates of the thermal conductivity", "method": {"name": "Christoffel's equation for sound, starting from the crystal as relaxed in PBEsol", "program": "dft", "run_in": "PBEsol", "by_quantity": ["Debye temperature, longitudinal speed of sound, transverse speed of sound: PBEsol, from the elastic constants"], "in_general": "The elastic constants, from strained cells in the ground state's own method, give the speeds and the Debye temperature. Cahill's model gives the conductivity of a glass, and Slack's formula a rough one for the crystal, with no scattering calculated and the anharmonicity guessed from Poisson's ratio. In our test on 51 measured crystals, with r²SCAN's elastic constants, Slack's was typically off by a factor of 2.6, either way. The ground state's own program gives the stresses. Our own scripts fit the elastic constants to them, and apply the published formulas."}, "structure": {"cell": {"a": 5.148, "b": 10.646, "c": 5.623, "beta": 110.13}, "sites": [["Cr", "4e", 0, 0.0585, 0.25], ["P", "8f", 0.2274, 0.284, 0.808], ["P", "8f", 0.2286, 0.4094, 0.3253]], "relaxed_in": "PBEsol", "starting_structure": "a calculated one from the Materials Project"}, "values": {"longitudinal_sound_speed_of_a_polycrystal_in_km/s": 8.39, "shear_sound_speed_of_a_polycrystal_in_km/s": 5.19, "Debye_mean_of_the_sound_speeds_in_km/s": 5.63, "highest_sound_speed_in_any_direction_in_km/s": 9.73, "lowest_sound_speed_in_any_direction_in_km/s": 4.22, "acoustic_impedance_of_a_polycrystal_in_MRayl": 33.9, "Debye_temperature_from_the_elastic_constants_in_K": 688, "least_lattice_thermal_conductivity_at_300_K_by_Cahill's_model_in_W/(m_K)": 1.33, "lattice_thermal_conductivity_at_300_K_by_Slack's_formula_in_W/(m_K)": null}, "notes_on_the_results": {"notes": ["Sound, from the elastic constants by the DFT code's PBEsol: in a polycrystal 8.39 km/s lengthwise and 5.19 in shear, from a bulk modulus of 139 GPa, a shear modulus of 109 GPa and a density of 4.04 g/cm³. Its acoustic impedance is 33.9 MRayl.", "The three waves' speeds in km/s are 9.17, 6.42 and 4.62 along a; 8.84, 6.42 and 4.22 along b; 7.60, 5.02 and 4.57 along c. Over all directions they range from 4.22 to 9.73.", "Debye temperature: 688 K, from a mean speed of 5.63 km/s, which is over the single crystal's directions and weights the slowest waves most.", "Cahill's model gives 1.33 W/(m K) at 300 K for the conductivity that its lattice would have as a glass, which is roughly the least that it could have.", "In PBEsol it is a metal, whose electrons carry and scatter heat, so Slack's estimate is left out."]}, "run_times": {"this_calculation": ["PBEsol relaxation in a fixed cell for the elastic constants, 8 runs (10 atoms, 2,028 k-points): from 33 s to 2.1 min (both of those: 5 steps) on 16 vCPUs, summing to 9.2 min."]}}